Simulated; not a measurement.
{"formula": "GeF3", "space_group": "R-3", "property": "electric field gradients and quadrupole couplings", "method": {"name": "r²SCAN", "program": "dft", "known_error": "In our tests on 74 crystals, 83 quadrupole couplings of various elements lay typically 10% from the measured ones, and within 25% four times in five, though small ones can be far off."}, "notes": ["The gradients are for atoms at rest. Vzz is the tensor's principal value of largest size. A coupling is the size of eQVzz/h, for the isotope's tabulated quadrupole moment Q (Stone, IAEA, INDC(NDS)-0833, 2021). A site's number counts its element's sites in the structure's order.", "The remaining notes are on the crystal's structure and ground state.", "The gap of a halide in r²SCAN is typically 25 to 35% too narrow, by our tests."], "structure": {"cell": {"a": 5.156, "c": 14.161}, "sites": [["Ge", "3a", 0, 0, 0], ["Ge", "3b", 0, 0, 0.5], ["F", "18f", 0.0084, 0.2897, 0.0738]], "relaxed_in": "r²SCAN", "starting_structure": "a calculated one from the Open Quantum Materials Database"}, "values": {"sites": {"Ge1": {"Vzz_1e21_V_per_m2": -0.31, "asymmetry": 0.01, "Vzz_axis": "along c", "isotope": "73Ge", "quadrupole_coupling_size_MHz": 1.46, "highest_NQR_line_MHz": 0.243}, "Ge2": {"Vzz_1e21_V_per_m2": -0.75, "asymmetry": 0.0, "Vzz_axis": "along c", "isotope": "73Ge", "quadrupole_coupling_size_MHz": 3.56, "highest_NQR_line_MHz": 0.594}, "F": {"Vzz_1e21_V_per_m2": 15.1, "asymmetry": 0.18}}}, "ground_state": {"method": "r²SCAN", "program": "dft", "energy_above_hull_meV_per_atom": 14, "magnetic_order": "none"}, "notes_on_the_results": {"notes": ["By Löwdin's projections, Ge1's p orbital along the axis of Vzz holds 0.46 electrons, and the two across it 0.46 each on average; Ge2's p orbital along the axis of Vzz holds 0.31 electrons, and the two across it 0.30 each on average. These counts move charge from anions to cations, so they compare only between sites with like neighbours, and to about 0.03 electron. In our tests an imbalance of under 0.2 electron followed the gradient poorly.", "The remaining notes are on the crystal's structure and ground state.", "The crystal's relaxation began in space group P-1 with 8 atoms in the primitive cell, and ended within 0.03 Å of the higher symmetry of space group R-3."]}, "run_times": {"this_property": ["r²SCAN single point with electric field gradients (8 atoms, 7×7×7 k-mesh): 13 s on 4 vCPUs (AMD EPYC).", "r²SCAN single point (8 atoms, 7×7×7 k-mesh): 16 s on 4 vCPUs (AMD EPYC).", "Together these used 1.9 vCPU-minutes."]}}